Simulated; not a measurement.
{"formula": "CrCoRh4Ga2", "space_group": "P4/mmm", "property": "optical response and colour of a metal", "method": {"name": "r²SCAN", "program": "dft", "known_error": "In our tests on 21 metals, its reflectance near 633 nm missed the measured one by 4 percentage points in the median, but by 19 to 28 in copper, TiN and AuAl₂, and in an earlier test by 38 in VN."}, "notes": ["The spectrum is that of independent particles, without local fields or spin–orbit coupling. The free electrons' damping isn't calculated, but taken as 0.1 eV. The transitions between bands are smeared by 0.1 eV, and their lifetimes, which would smooth peaks and dips, are left out.", "A reflectance is a flat surface's at normal incidence, and the colour is that of its mirror reflection in daylight. They and ε are means over polarisations. The film is free-standing and has that mean ε, and the sunlight is AM1.5G. The sphere is far smaller than the wavelength, and a value for a range is a mean over photon energy. The dip is the lowest clear local minimum from 390 to 750 nm, and its place is only rough.", "These are the figures of the magnetic order that is given, and can change much with that order. The plasma energy and colour can be far off if the moments are false.", "The lowest plasmon is taken as the first energy at which ε₁ rises through zero with an ε₂ under 2, or under 5 if that zero is sharp. The strongest peak of energy loss can lie far higher. Over 8 eV ε₁ often grazes zero, so the plasmon can be many eV wide, and another zero could have counted. Its energy hasn't been tested against measurement.", "The remaining notes are on the crystal's structure and ground state.", "r²SCAN puts the magnetic metals Cr, Fe and Co too low in energy beside many of their compounds, so one that has been made can seem unstable, most of all where that element is among its competing phases.", "r²SCAN can give a metal moments that are too large, or that the real one lacks, and can choose the wrong order."], "structure": {"cell": {"a": 4.212, "c": 5.997}, "sites": [["Cr", "1a", 0, 0, 0], ["Co", "1d", 0.5, 0.5, 0.5], ["Rh", "4i", 0, 0.5, 0.2492], ["Ga", "1b", 0, 0, 0.5], ["Ga", "1c", 0.5, 0.5, 0]], "relaxed_in": "r²SCAN", "starting_structure": "a calculated one from the Open Quantum Materials Database"}, "values": {"unscreened_plasma_energy_of_free_electrons_eV": 2.62, "polarisation_of_plasmon_and_onset": "none, as they are those of the mean ε", "lowest_plasmon_eV": 16.89, "interband_onset_eV": null, "reflectance_percent": {"450 nm": 50, "550 nm": 54, "633 nm": 56, "650 nm": 57}, "permittivity_at_633_nm": {"ε1": 2.5, "ε2": 26}, "dip_in_reflectance": {"wavelength_nm": 420, "reflectance_percent": 49}, "interband_ε2": {"0.5 eV": 26, "0.75 eV": 33, "1 eV": 41, "1.25 eV": 41, "1.5 eV": 36, "2 eV": 26, "3 eV": 18, "5 eV": 6.6}, "colour_CIELAB": {"L*": 79, "a*": 0, "b*": 4, "C*": 4}, "sunlight_absorbed_by_an_opaque_piece_percent": 43, "daylight_through_a_10_nm_film_percent": 19, "width_of_hyperbolic_range_eV": 0.0, "absorption_of_a_small_sphere_in_water_um2_per_um3": {"400 to 700 nm": 12, "700 to 1350 nm": 3.4}, "mean_interband_ε2_from_800_to_2500_nm": 37}, "ground_state": {"method": "r²SCAN", "program": "dft", "energy_above_hull_meV_per_atom": 10, "magnetic_order": "ferromagnetic"}, "notes_on_the_results": {"notes": ["The mean ε₁ first rises through zero at 0.41 eV, but with an ε₂ of 39 that is too damped to count as a plasmon. The lowest zero that is sharp, or has little loss, is the plasmon at 16.89 eV.", "Up to 8 eV, the mean ε₂ of the transitions between bands has a local peak of 41 at 1.2 eV. It is already over 1 at 0.3 eV, the lowest energy that is looked at, so no onset is given. A clear window, in which it stays under 1 just above the plasmon, is looked for only where the plasmon lies under 5 eV.", "The absorption of a small sphere of it in water has no strong, clear peak between 0.5 and 5 eV, but rises to 81 μm² per μm³ by 5 eV. The sphere's plasmon needs ε₁ near −3.5 and a small ε₂.", "From 7.22 eV to 7.70 eV, ε₁ is negative for one polarisation and positive for another, and that is the widest of several such stretches. But to count as hyperbolic it has to be larger in size than ε₂ in both, and no such range is 0.05 eV wide. Within that stretch it comes nearest at 7.36 eV, where ε is 0.13 + 4.7i across c and −0.37 + 4.4i along c."]}, "run_times": {"this_property": ["r²SCAN single point with independent-particle optics (8 atoms, 864 k-points, 131 bands, k·p interpolation between the k-points, spin-polarised): 3.7 min on 4 vCPUs (AMD EPYC)."]}}